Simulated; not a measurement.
{"formula": "MnCoNi2", "space_group": "P4/mmm", "property": "relaxed structure and formation energy", "method": {"name": "r²SCAN", "program": "dft", "known_error": "On magnetic metals in our tests, it missed measured formation enthalpies by 0.08 eV per atom and volumes by 2% on average. Its competing phases and elements may have used any of our builds. Put on one zero, their energies agreed within 0.13 meV per atom in nine of ten, but about one magnetic run in fifty ended in another state."}, "notes": ["A learned potential took the relaxation's first steps, and DFT finished it. No distortion of lower symmetry was looked for, except any that an order of spins or orbitals brings, so the crystal may be unstable against one.", "The hull is built from a list of measured and predicted phases of these elements, in the same method. Most of those were relaxed by a learned potential and then loosely by DFT, which in a few left the potential's cell as it was.", "In our tests the cohesive energies of 22 transition metals missed by 0.4 eV per atom on average, and a compound carries its elements' errors in proportion.", "The states at the Fermi level are averaged over about 0.1 eV.", "Our list of phases has no other structure of this formula, so none was compared.", "r²SCAN puts the magnetic metals Cr, Fe and Co too low in energy beside many of their compounds, so one that has been made can seem unstable, most of all where that element is among its competing phases. In our tests, the formation energies of CoSb, Co₂P, Zr₂Co, HfCo₂, FeGe, FeSi and Cr₃Si lay about 0.1 to 0.2 eV per atom above measured ones, but those of Pt's alloys with Cr or Fe (CrPt₃, FePt, FePt₃ and Fe₃Pt) lay about as far below.", "r²SCAN can give a metal moments that are too large, or that the real one lacks, and can choose the wrong order."], "structure": {"cell": {"a": 3.628, "c": 3.469}, "sites": [["Mn", "1a", 0, 0, 0], ["Co", "1c", 0.5, 0.5, 0], ["Ni", "2e", 0, 0.5, 0.5]], "relaxed_in": "r²SCAN", "before_relaxation": {"source": "a calculated one from the Alexandria database", "space_group": "P4/mmm", "cell": {"a": 3.528, "c": 3.603}, "sites": [["Mn", "1a", 0, 0, 0], ["Co", "1c", 0.5, 0.5, 0], ["Ni", "2e", 0, 0.5, 0.5]]}}, "values": {"formation_energy_eV_per_atom": -0.126, "energy_above_hull_meV_per_atom": 51, "cohesive_energy_eV_per_atom": 4.44, "band_gap_eV": 0.0, "states_at_fermi_level_per_eV_per_atom": 0.5, "unenhanced_sommerfeld_coefficient_mJ_per_K2_per_mol_of_atoms": 1.18, "density_g_per_cm3": 8.41, "volume_Å3_per_atom": 11.41, "magnetic_order": "ferromagnetic", "kind_of_order_is_decided_in_this_method": true, "net_moment_μB_per_formula_unit": 6.88, "dimensions_of_bonding": 3, "is_polar": false, "nearest_neighbours_Å": {"Co–Ni": 2.51, "Mn–Ni": 2.51}, "neighbours": {"Mn": "8 Ni at 2.51 Å and 4 Co at 2.57 Å [cuboctahedron]", "Co": "8 Ni at 2.51 Å and 4 Mn at 2.57 Å [cuboctahedron]", "Ni": "4 Mn at 2.51 Å, 4 Co at 2.51 Å and 4 Ni at 2.57 Å [cuboctahedron]"}, "shortest_distances_of_other_pairs_Å": {"Mn–Mn": 3.47, "Co–Co": 3.47}, "lowest_mixture_of_other_formulas": [{"formula": "MnNi3", "space_group": "Pm-3m", "share_of_atoms": 0.579, "formation_energy_eV_per_atom": -0.203, "structure_is_from": "the Materials Project"}, {"formula": "Mn8Co3Ni5", "space_group": "Pm-3m", "share_of_atoms": 0.21, "formation_energy_eV_per_atom": -0.282, "structure_is_from": "our own calculations"}, {"formula": "Co", "share_of_atoms": 0.21}], "energy_above_that_mixture_meV_per_atom": 51}, "notes_on_the_results": {"notes": ["The formation energy is relative to antiferromagnetic δ-Mn (lower in r²SCAN than its usual form), ferromagnetic fcc Co (lower in r²SCAN than its usual form) and ferromagnetic fcc Ni."]}, "run_times": {"relaxation_and_ground_state": ["The learned potential PET-OMat, first guess at the structure, which DFT may not use (4 atoms): 7 s on 4 vCPUs (AMD EPYC).", "r²SCAN single point, 15 runs (spin-polarised): from 6 s (4 atoms, 200 k-points) to 31 s (8 atoms, 512 k-points, light settings) on 4 vCPUs (AMD EPYC), summing to 4.4 min.", "r²SCAN relaxation, 2 runs (4 atoms, spin-polarised): 21 s (864 k-points, 6 steps) and 22 s (800 k-points, 7 steps) on 4 vCPUs (AMD EPYC).", "r²SCAN relaxation, 3 runs (spin-polarised): from 17 s (8 atoms, 400 k-points, 7 steps) to 20 s (4 atoms, 4,394 k-points, 5 steps) on 16 vCPUs (AMD EPYC), summing to 56 s.", "r²SCAN single point with band energies (4 atoms, 4,394 k-points, bands at 398 k-points, spin-polarised): 13 s on 16 vCPUs (AMD EPYC).", "Together these used 39 vCPU-minutes."]}}